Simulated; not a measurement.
{"formula": "MnTa4S8", "space_group": "P6_3/mmc", "property": "surface energy and work function", "of": {"face": "(1 0 -1 1)", "terminations": ["half a plane of S, with Mn at 0.22 Å, 2 S at 0.44 Å, 2 S at 1.29 Å and 4 Ta at 1.57 Å beneath it as cut", "half a plane of S, with 2 S at 0.85 Å and 4 Ta at 1.13 Å beneath it as cut"]}, "method": {"name": "r²SCAN on a slab", "program": "dft", "known_error": "In our r²SCAN tests on four faces of Fe and Ni, work functions were 0.25 to 1.0 eV too low, and Fe's mean surface energy matched measurement; other magnets' are untested."}, "notes": ["Those differ slightly, which adds to the error of any difference between the runs, and can by itself fail a check.", "The slab was started in the crystal's magnetic order, and no other was tried at the face.", "The surface stress is rough: in our test on one face of a metal, it went from 0.8 to 1.9 N/m with the mesh and the thickness.", "The moments are sizes, for each element's outermost atoms, however deep those lie. Each is within a sphere whose radius is about 0.4 of its atom's shortest bond, so a change in that bond at the face changes the value by that alone.", "The cut leaves half of one plane on each side, and a face that ends in a whole plane can have very different values.", "The slab's two sides differ, so its energy and stress are their means, and any pair of numbers is in the order of the terminations.", "The slab is bare and stoichiometric. A learned potential (PET-OMat) chose its cut and starting positions, from which r²SCAN relaxed it, with its middle held. A reconstruction may have been missed, and no other thickness was tried.", "The values leave out spin–orbit coupling.", "The remaining notes are on the crystal's structure and ground state.", "Without a U, r²SCAN can turn an insulating sulfide or selenide with moments into a metal, as r²SCAN did GaV₄S₈ in our tests, though most such metals had no gap in HSE06 either.", "r²SCAN can give a metal moments that are too large, or that the real one lacks, and can choose the wrong order."], "caution": "Some of these results are doubtful; see the notes after them.", "values": {"mean_surface_energy_J_per_m2": 0.9, "work_function_eV": [5.28, 4.97], "mean_tensile_surface_stress_averaged_over_directions_N_per_m": 1.2, "outer_atoms_move_out_from_slab_middle_A": [{"S": -0.08}, {"S": 0.53}], "moment_within_spheres_of_topmost_atoms_μB": [{"Mn": 4.31}, {"Mn": 4.14}], "their_moment_within_spheres_in_the_crystal_μB": [{"Mn": 4.12}, {"Mn": 4.12}]}, "structure": {"cell": {"a": 6.678, "c": 12.568}, "sites": [["Mn", "2a", 0, 0, 0], ["Ta", "2b", 0, 0, 0.25], ["Ta", "6h", 0.4933, 0.9866, 0.25], ["S", "4f", "1/3", "2/3", 0.1228], ["S", "12k", 0.1685, 0.337, 0.6272]], "relaxed_in": "r²SCAN", "starting_structure": "a calculated one from the Materials Project", "slab": {"atoms": 52, "thickness_A": 10.5, "surface_cell": {"a": 6.68, "b": 14.23, "gamma": 76.4}}}, "ground_state": {"method": "r²SCAN", "program": "dft", "energy_above_hull_meV_per_atom": 0, "magnetic_order": "ferromagnetic"}, "notes_on_the_results": {"notes": ["Relaxing forms new Ta–S bonds of 2.40 Å in place of severed ones.", "It moves S atoms by up to 2.3 Å, so the values are of a face that has rearranged, and may no longer end as it was cut.", "The cut breaks 11.9 Ta–S (2.49 Å), 8.7 Ta–Ta (3.34 to 3.47 Å), 2.2 Mn–S (2.52 Å) and 1.1 Mn–Ta (3.14 Å) bonds per nm², for the two new faces together."]}, "run_times": {"this_property": ["The learned potential PET-OMat, first guess at the structure, which DFT may not use (26 atoms): 11 s on 4 vCPUs (AMD EPYC).", "The learned potential PET-OMat, screening and relaxations of candidate slabs, 4 runs: from 54 s (at most 96 atoms, 1 face) to 6.4 min (at most 158 atoms, 9 faces) on 16 vCPUs, summing to 11 min.", "r²SCAN relaxation in a fixed cell (26 atoms, 36 k-points, spin-polarised, cell with vacuum, 4 steps): 34 s on 16 vCPUs (AMD EPYC 9R45).", "r²SCAN relaxation in a fixed cell (52 atoms, 24 k-points, spin-polarised, cell with vacuum, 5 steps): 8 s on one H100 GPU.", "r²SCAN single point (26 atoms, 81 k-points, spin-polarised, cell with vacuum): 14 min on 4 vCPUs (Intel Xeon 6975P-C).", "r²SCAN single point, 3 runs (spin-polarised): from 50 s (26 atoms, 486 k-points) to 3.2 min (52 atoms, 270 k-points) on 16 vCPUs (AMD EPYC), summing to 7.2 min.", "r²SCAN relaxation in a fixed cell, 2 runs (52 atoms, 18 k-points, spin-polarised, cell with vacuum): 2.2 min (8 steps) and 9.0 min (10 steps) on 16 vCPUs (AMD EPYC).", "r²SCAN single point, 4 runs (spin-polarised): from 1.9 min (26 atoms, 540 k-points) to 4.2 min (52 atoms, 36 k-points, cell with vacuum) on 16 vCPUs (AMD EPYC), summing to 11 min.", "Together these used 12 vCPU-hours and 8 s of an H100.", "These runs were for 4 cuts of its faces together."]}}